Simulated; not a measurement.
{"formula": "V4S9Br4", "space_group": "P4/nmm", "property": "a calculation that gave no result", "of": {"calculation": "magnetocrystalline anisotropy", "settings": {"functional": "r2SCAN", "self-consistent": false}}, "method": {"name": "magnetocrystalline anisotropy, for the crystal as relaxed in r²SCAN+rVV10", "program": "dft"}, "notes": ["The remaining notes are on the crystal's structure and ground state.", "Without a U, the gap in r²SCAN+rVV10 of a compound with moments on an open d shell can be several times too narrow.", "r²SCAN+rVV10 can choose the wrong magnetic order, or give one to a crystal that really has none."], "caution": "The crystal's structure or ground state is in some doubt; see the notes after the results.", "structure": {"origin_choice": 2, "cell": {"a": 10.92, "c": 7.021}, "sites": [["V", "8j", 0.1111, 0.1111, 0.1252], ["S", "2c", 0.25, 0.25, 0.9777], ["S", "8i", 0.25, 0.0354, 0.3588], ["S", "8i", 0.25, 0.5578, 0.1094], ["Br", "8j", 0.0519, 0.0519, 0.7768]], "relaxed_in": "r²SCAN+rVV10", "starting_structure": "a calculated one from the Materials Project"}, "ground_state": {"method": "r²SCAN+rVV10", "program": "dft", "energy_above_hull_meV_per_atom": 0, "magnetic_order": "antiferromagnetic"}, "notes_on_the_results": {"notes": ["The anisotropy is not settled, since spin–orbit coupling cants the spins or mixes the levels too strongly for second variation to hold. Second variation gives K = 0.64 MJ/m³, which isn't given as a value. Spin–orbit coupling is added to the collinear state by second variation. In r²SCAN the spin moments within atomic spheres are V ±1.28; S2 ±0.06 and 0.00; S3 ±0.06 and 0.00 μB. Without spin–orbit coupling, and on a rough k-mesh, the gap is about 1.0 eV. The finest k-mesh has 288 points, with 435 empty bands and a smearing of 0.05 eV.", "The remaining notes are on the crystal's structure and ground state.", "In its magnetic order, a distortion shifts atoms by up to 0.03 Å, which is averaged out in the structure that is given."]}, "run_times": {"this_calculation": ["r²SCAN single point with force-theorem magnetic anisotropy, 2 runs (34 atoms, 36 k-points, spin-polarised): 4.1 min and 24 min (288-point k-mesh for the non-self-consistent bands) on 16 vCPUs (AMD EPYC).", "pymatgen, Ewald sums of magnetic dipoles: 1 s on 4 vCPUs (AMD EPYC).", "Together these used 7.5 vCPU-hours."]}}